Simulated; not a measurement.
{"material": "amorphous SiO₂/largely crystalline HfO₂ with an oxide layer of 50% V and 50% W", "family": "dipole layers between amorphous silica and largely crystalline hafnia", "design": {"dopant": "V", "codopant": "W", "share": 50}, "added_cations_1e14_per_cm2": {"V": 3.63, "W": 3.63}, "method": "Learned potentials made this structure. NEP89 quenched the two films, and PET-MAD relaxed them, and then, with every mass set to 25 u, melted the middle of the stack at 5000 K, held it at 3200 K for 4.5 ps, cooled it to 1400 K in 9 ps and then to 100 K, and relaxed it. r²SCAN at 500 eV (PAW, Γ point, dipole correction) then relaxed it for up to 12 steps, towards 0.12 eV/Å. Atoms tagged 0 stayed where the potentials put them, and those tagged 2 moved as one body. The undoped stacks' and crystalline oxides' values were calculated beforehand in the DFT code, with the same PAW files. A threshold shift is the vacuum step of a blank, which is the same stack with a layer of HfO₂, less this stack's. Each film's order is measured by the strongest Bragg peak of its outermost 12 cations, which is 1 in a perfect crystal. With only that many atoms, even a glass has a sizeable peak by chance. They are mostly atoms that are held during the melt, so either film can be less ordered nearer the layer. A cell counts only if a chain of bonds to oxygen joins the silica to the hafnia. By our own rule, a bond is within 1.25 times the sum of two covalent radii, or 3.1 Å for Ag, Cd, Hg, Tl, Pb, Bi and Po. This test wasn't applied to the blank's cells, or to those of the check against measurements.", "check_against_measurements": "This method missed its check: for six elements, differences between mean shifts were 0.32 V off, where 0.25 was allowed and predicting no change gives 0.44. That supports a large change's direction, and not its size. The other quantities are unchecked. No measured shift was compared for V. No measured shift was compared for W.", "limits": "There is no silicon channel, gate metal or fixed charge, and the layer was put at the interface by hand. The potentials have no explicit long-range electrostatics. PET-MAD's energies favour large dipoles more than r²SCAN's do, so it probably exaggerates differences between layers. The slab's free faces can set its gap. The melt's height is fixed by an assumed volume for each oxide, which the added thickness mostly repeats.", "zero_of_the_shifts": "The blank only adds HfO₂ to HfO₂, which should shift nothing, yet its vacuum step lies 0.26 ± 0.05 V from that of the stack with no layer, for an unknown cause. So the zero of these shifts is unsure by about that much, and those from the blank were mostly more negative than the measured ones. This layer's mean shift is negative from the blank and positive from the stack with no layer, so the calculation doesn't show which way it moves a threshold.", "threshold_shift_of_all_cells_V": {"mean": -0.227, "standard_error": 0.069, "cells": 107, "mean_from_the_stack_with_no_layer": 0.031}, "r2SCAN": {"vacuum_step_hafnia_less_silica_eV": -3.411, "slab_gap_eV": 0.822, "highest_filled_state_shares": {"Si": 0.05, "O": 0.94, "Hf": 0.0, "V": 0.0, "W": 0.0}, "lowest_empty_state_shares": {"Si": 0.0, "O": 0.37, "Hf": 0.05, "V": 0.0, "W": 0.58}, "threshold_shift_V": 1.389, "largest_force_left_eV_per_angstrom": 0.063, "dopants": {"V": {"effective_coordination_number": 3.76, "oxygen_bond_angstrom": 1.718, "share_of_its_oxygens_on_Si": 0.41, "share_of_its_oxygens_on_Hf": 0.24}, "W": {"effective_coordination_number": 4.94, "oxygen_bond_angstrom": 1.86, "share_of_its_oxygens_on_Si": 0.05, "share_of_its_oxygens_on_Hf": 0.65}}, "strongest_Bragg_peak_of_the_outermost": {"Hf": 1.0, "Si": 0.59}, "fewest_bonds_to_cut_to_part_the_films": 6, "Si_O_Si_bridges": 44, "oxygens_on_one_Si": 9, "O_O_bonds": 0}, "structure_from_the_learned_potentials": {"cell_angstrom": [10.5, 10.5, 30.0], "elements": "Si O Si O Si O Si Si O O O Si O Si O O O Si O O O O Si O Si O O O O Si O O O O O O Si Si Si Si Si O O O O O Si O O O O O O O O O Si O O O Si Si O O O Si O Si O O Si Si O O Hf Hf O O Hf O Hf O O O O Hf Hf O Hf O Hf O O Hf O O O O O Hf O Hf O O O O Hf O O O O Hf O O Hf O O Hf Hf O O Hf O Hf Hf O Hf O O O Hf O O O Hf O O O O O O Hf Hf O O O O O O V V O W O O V W O O O O O O O O W O W O V O O O O", "tags": "010100001111110111111101100110010010111010000111100000100001010011010010121221122121122112221112211121211111221211112211122212121221221222121222111111111111111111111111111111", "positions_angstrom": [[3.743, 9.258, 7.129], [5.439, 1.802, 11.134], [0.996, 9.025, 6.288], [0.96, 1.603, 14.734], [5.669, 6.847, 7.296], [3.729, 0.395, 7.343], [1.188, 6.043, 5.968], [9.689, 3.949, 5.737], [5.72, 8.209, 14.542], [3.403, 3.341, 10.578], [7.568, 3.505, 12.341], [8.719, 1.099, 9.204], [1.412, 7.23, 9.833], [1.008, 6.06, 10.836], [6.398, 7.084, 8.721], [6.908, 6.138, 13.162], [5.387, 8.553, 17.33], [6.729, 4.896, 12.093], [0.316, 4.901, 9.915], [8.736, 10.204, 9.999], [3.326, 4.851, 14.431], [9.956, 2.427, 12.668], [3.985, 4.706, 6.09], [6.142, 9.751, 10.726], [0.913, 1.952, 13.169], [5.349, 4.508, 5.164], [6.988, 3.467, 6.998], [8.842, 2.334, 10.266], [1.441, 0.656, 12.381], [10.188, 5.199, 8.403], [9.614, 4.097, 7.364], [7.488, 8.814, 12.732], [8.946, 6.193, 8.687], [3.477, 3.138, 6.328], [0.178, 6.636, 12.109], [4.702, 2.614, 8.41], [4.919, 0.194, 11.053], [7.099, 7.666, 13.763], [4.377, 2.195, 9.931], [4.295, 1.884, 7.026], [8.507, 2.184, 11.875], [2.595, 9.152, 5.98], [4.532, 5.652, 7.34], [8.241, 4.316, 5.032], [0.747, 9.041, 7.899], [2.412, 5.503, 11.565], [0.626, 7.72, 13.262], [8.069, 7.992, 10.542], [1.928, 8.51, 12.714], [8.18, 1.117, 5.994], [0.695, 7.567, 5.621], [9.844, 1.242, 8.003], [0.072, 10.287, 5.8], [0.232, 5.026, 5.151], [1.68, 9.689, 10.371], [2.716, 5.594, 5.565], [6.854, 4.629, 5.846], [5.634, 1.477, 6.213], [7.288, 1.22, 8.404], [3.846, 0.656, 9.866], [9.772, 1.103, 6.352], [7.728, 9.579, 11.234], [5.046, 8.304, 6.793], [3.22, 8.6, 8.522], [7.157, 5.473, 10.632], [7.684, 6.721, 9.668], [6.85, 6.189, 6.356], [1.725, 8.654, 9.151], [0.929, 5.877, 7.58], [10.278, 2.436, 5.553], [2.245, 9.869, 11.878], [7.044, 1.832, 6.908], [7.092, 3.535, 18.774], [3.016, 3.032, 22.956], [5.419, 1.094, 19.432], [1.767, 6.523, 24.542], [5.87, 4.778, 24.966], [5.72, 1.368, 17.482], [2.83, 10.012, 20.878], [0.62, 4.774, 24.968], [1.768, 3.026, 24.542], [4.14, 1.249, 21.314], [8.265, 3.025, 22.956], [9.386, 1.282, 21.196], [6.781, 9.966, 19.295], [9.679, 8.274, 23.438], [7.017, 3.026, 24.542], [4.173, 6.616, 19.348], [2.934, 2.943, 20.825], [0.623, 8.274, 24.962], [4.43, 8.278, 23.438], [5.544, 10.027, 23.152], [4.028, 4.812, 21.165], [5.365, 4.907, 19.346], [9.514, 3.325, 19.495], [0.622, 1.276, 24.965], [8.264, 6.529, 22.955], [6.868, 1.454, 20.8], [1.437, 0.659, 18.029], [5.522, 8.285, 19.486], [3.063, 4.779, 24.914], [7.961, 6.548, 20.826], [0.293, 6.522, 23.152], [4.424, 2.964, 19.462], [4.139, 8.262, 21.297], [1.611, 8.384, 20.645], [8.196, 9.972, 20.771], [6.867, 8.264, 21.074], [0.295, 3.026, 23.152], [3.014, 10.025, 22.954], [1.668, 1.174, 20.733], [9.68, 4.774, 23.439], [9.54, 6.258, 19.465], [6.684, 6.558, 19.19], [0.14, 1.354, 19.303], [1.174, 9.28, 15.741], [8.314, 1.279, 24.914], [1.766, 10.024, 24.539], [1.923, 0.596, 16.133], [1.456, 4.771, 21.429], [4.15, 10.0, 19.374], [9.68, 1.276, 23.438], [5.872, 1.276, 24.967], [7.016, 6.527, 24.541], [7.975, 3.093, 20.881], [3.064, 8.276, 24.912], [2.854, 6.618, 20.835], [3.064, 1.278, 24.907], [9.776, 9.922, 19.342], [8.311, 4.777, 24.91], [4.43, 4.777, 23.439], [1.4, 3.345, 19.38], [8.315, 8.277, 24.914], [8.264, 10.028, 22.956], [0.146, 8.047, 19.164], [5.543, 3.026, 23.153], [3.014, 6.526, 22.955], [5.872, 8.279, 24.965], [6.808, 4.752, 21.006], [0.291, 10.025, 23.152], [4.703, 4.773, 17.35], [4.432, 1.276, 23.436], [7.018, 10.026, 24.543], [5.543, 6.528, 23.151], [3.857, 10.063, 12.115], [1.407, 6.112, 19.364], [10.241, 7.647, 17.032], [4.781, 2.956, 15.293], [9.429, 4.601, 17.128], [4.725, 8.849, 15.832], [6.015, 1.875, 15.86], [0.903, 6.923, 14.671], [0.316, 4.773, 20.017], [2.126, 3.101, 12.844], [1.901, 8.178, 18.05], [3.32, 4.169, 12.12], [3.498, 4.202, 16.065], [10.034, 8.835, 13.699], [3.376, 7.752, 15.772], [8.201, 7.552, 14.981], [9.399, 1.74, 17.625], [3.793, 10.334, 15.829], [2.153, 5.661, 16.714], [9.41, 4.793, 21.384], [2.524, 2.805, 16.542], [8.443, 3.253, 17.483], [7.932, 0.687, 12.107], [1.65, 7.396, 16.404], [7.498, 2.963, 15.966], [9.564, 8.601, 15.445], [8.924, 9.942, 15.942], [5.058, 4.536, 12.225], [6.26, 0.64, 14.899], [9.382, 8.21, 21.185]]}, "structure_after_r2SCAN": {"cell_angstrom": [10.5, 10.5, 30.0], "elements": "Si O Si O Si O Si Si O O O Si O Si O O O Si O O O O Si O Si O O O O Si O O O O O O Si Si Si Si Si O O O O O Si O O O O O O O O O Si O O O Si Si O O O Si O Si O O Si Si O O Hf Hf O O Hf O Hf O O O O Hf Hf O Hf O Hf O O Hf O O O O O Hf O Hf O O O O Hf O O O O Hf O O Hf O O Hf Hf O O Hf O Hf Hf O Hf O O O Hf O O O Hf O O O O O O Hf Hf O O O O O O V V O W O O V W O O O O O O O O W O W O V O O O O", "tags": "010100001111110111111101100110010010111010000111100000100001010011010010121221122121122112221112211121211111221211112211122212121221221222121222111111111111111111111111111111", "positions_angstrom": [[3.743, 9.258, 7.129], [5.501, 1.742, 11.108], [0.996, 9.025, 6.288], [0.914, 1.557, 14.709], [5.669, 6.847, 7.296], [3.729, 0.395, 7.343], [1.188, 6.043, 5.968], [9.689, 3.949, 5.737], [5.835, 8.14, 14.263], [3.377, 3.161, 10.626], [7.595, 3.425, 12.293], [8.722, 1.076, 9.174], [1.432, 7.222, 9.812], [1.073, 5.998, 10.756], [6.398, 7.084, 8.721], [6.975, 6.025, 13.061], [5.559, 8.401, 17.008], [6.765, 4.798, 11.978], [0.348, 4.847, 9.877], [8.775, 10.165, 9.936], [3.547, 4.757, 14.085], [9.977, 2.353, 12.62], [3.985, 4.706, 6.09], [6.199, 9.663, 10.754], [0.931, 1.915, 13.129], [5.349, 4.508, 5.164], [6.988, 3.467, 6.998], [8.868, 2.301, 10.236], [1.531, 0.578, 12.457], [10.188, 5.199, 8.403], [9.614, 4.097, 7.364], [7.709, 8.735, 12.678], [8.946, 6.193, 8.687], [3.477, 3.138, 6.328], [0.206, 6.541, 12.022], [4.702, 2.614, 8.41], [4.993, 0.136, 11.035], [7.246, 7.539, 13.597], [4.416, 2.118, 9.914], [4.295, 1.884, 7.026], [8.538, 2.118, 11.828], [2.595, 9.152, 5.98], [4.532, 5.652, 7.34], [8.241, 4.316, 5.032], [0.747, 9.041, 7.899], [2.482, 5.456, 11.472], [0.711, 7.623, 13.119], [8.12, 7.944, 10.497], [2.013, 8.417, 12.612], [8.18, 1.117, 5.994], [0.695, 7.567, 5.621], [9.844, 1.242, 8.003], [0.072, 10.287, 5.8], [0.232, 5.026, 5.151], [1.692, 9.701, 10.355], [2.716, 5.594, 5.565], [6.854, 4.629, 5.846], [5.634, 1.477, 6.213], [7.288, 1.22, 8.404], [3.943, 0.56, 9.826], [9.772, 1.103, 6.352], [7.809, 9.525, 11.174], [5.046, 8.304, 6.793], [3.22, 8.6, 8.522], [7.2, 5.399, 10.545], [7.69, 6.692, 9.631], [6.85, 6.189, 6.356], [1.729, 8.652, 9.135], [0.929, 5.877, 7.58], [10.278, 2.436, 5.553], [2.309, 9.826, 11.84], [7.044, 1.832, 6.908], [7.332, 3.404, 18.38], [3.157, 2.831, 22.556], [5.601, 0.894, 18.973], [1.908, 6.323, 24.142], [6.012, 4.577, 24.566], [5.976, 1.243, 17.069], [2.993, 9.834, 20.473], [0.762, 4.574, 24.569], [1.909, 2.825, 24.142], [4.308, 1.051, 20.919], [8.407, 2.824, 22.556], [9.535, 1.09, 20.834], [6.951, 9.762, 18.899], [9.82, 8.073, 23.038], [7.159, 2.825, 24.143], [4.345, 6.413, 18.967], [3.115, 2.74, 20.422], [0.764, 8.074, 24.562], [4.571, 8.077, 23.038], [5.686, 9.827, 22.753], [4.184, 4.612, 20.779], [5.547, 4.714, 18.961], [9.713, 3.098, 19.136], [0.764, 1.076, 24.565], [8.406, 6.328, 22.556], [7.038, 1.264, 20.361], [1.66, 0.488, 17.751], [5.686, 8.089, 19.107], [3.205, 4.579, 24.514], [8.112, 6.343, 20.435], [0.434, 6.322, 22.753], [4.612, 2.773, 19.07], [4.309, 8.077, 20.9], [1.78, 8.19, 20.347], [8.336, 9.792, 20.375], [7.04, 8.074, 20.693], [0.436, 2.826, 22.752], [3.155, 9.824, 22.554], [1.825, 0.995, 20.39], [9.821, 4.573, 23.039], [9.7, 6.05, 19.113], [6.855, 6.37, 18.812], [0.288, 1.151, 18.963], [1.418, 9.128, 15.525], [8.456, 1.079, 24.514], [1.907, 9.824, 24.139], [2.093, 0.499, 15.856], [1.602, 4.573, 21.066], [4.317, 9.823, 18.977], [9.821, 1.076, 23.038], [6.013, 1.075, 24.568], [7.157, 6.326, 24.141], [8.133, 2.904, 20.471], [3.206, 8.075, 24.513], [3.021, 6.435, 20.44], [3.205, 1.077, 24.507], [9.942, 9.739, 19.009], [8.453, 4.576, 24.511], [4.571, 4.577, 23.039], [1.602, 3.177, 18.991], [8.456, 8.076, 24.514], [8.405, 9.827, 22.557], [0.297, 7.851, 18.882], [5.685, 2.826, 22.754], [3.156, 6.326, 22.556], [6.014, 8.078, 24.565], [6.96, 4.555, 20.638], [0.432, 9.824, 22.752], [4.95, 4.625, 16.976], [4.573, 1.075, 23.037], [7.159, 9.826, 24.143], [5.685, 6.328, 22.751], [3.915, 10.023, 12.097], [1.572, 5.927, 19.007], [10.415, 7.492, 16.831], [4.987, 2.86, 14.918], [9.778, 4.347, 16.809], [4.865, 8.751, 15.533], [6.232, 1.797, 15.432], [0.984, 6.781, 14.506], [0.491, 4.568, 19.642], [2.076, 3.094, 12.829], [2.101, 8.012, 17.805], [3.352, 4.119, 12.099], [3.676, 4.122, 15.746], [10.131, 8.731, 13.609], [3.542, 7.628, 15.441], [8.285, 7.382, 14.87], [9.546, 1.501, 17.294], [3.974, 10.244, 15.519], [2.419, 5.522, 16.393], [9.567, 4.579, 20.99], [2.806, 2.666, 16.217], [8.683, 3.062, 17.093], [7.993, 0.617, 12.06], [1.85, 7.303, 16.137], [7.759, 2.844, 15.556], [9.653, 8.416, 15.31], [9.03, 9.739, 15.874], [5.108, 4.475, 12.049], [6.399, 0.569, 14.454], [9.542, 8.009, 20.802]]}, "notes_on_the_results": {"note": "This is one small cell. Its step scatters from cell to cell by 0.6 to 1.2 V, depending on the layer, so only the mean of many is a prediction. A state's shares are as the DFT code divides it among the atoms, and another division would give other shares. In 26 of the 107 cells in the mean, cutting 3 bonds or fewer would part the two films. The other 81 have a mean shift of −0.27 ± 0.08 V."}, "run_times": ["melt and quench of 2 cells with the learned potential PET-MAD, 64 runs (174 atoms): 2,150 to 5,982 s each on 4 vCPUs (AMD EPYC, Intel Xeon).", "r²SCAN relaxation, 128 runs (174 atoms): 134 to 1,128 s each on 16 vCPUs (AMD EPYC, Intel Xeon).", "HSE06 single point (174 atoms): 727 s on 16 vCPUs (AMD EPYC)."]}